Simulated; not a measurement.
{"formula": "Cs2N2Br", "space_group": "C2/m", "property": "relaxed structure and formation energy", "method": {"name": "r²SCAN+rVV10", "program": "dft"}, "notes": ["A learned potential took the relaxation's first steps, and DFT finished it. No distortion of lower symmetry was looked for, except any that an order of spins or orbitals brings, so the crystal may be unstable against one.", "The hull is built from a list of measured and predicted phases of these elements, in the same method. Most of those were relaxed by a learned potential and then loosely by DFT, which in a few left the potential's cell as it was.", "The formation energy is relative to bcc Cs, N₂ molecules and solid Br₂.", "Our list of phases has no other structure of this formula, so none was compared.", "Its gap is called direct or indirect in the zone of the magnetic cell, which is twice as large as the crystal's primitive cell and folds its bands.", "r²SCAN+rVV10 can choose the wrong magnetic order, or give one to a crystal that really has none."], "caution": "Some of these results are doubtful; see the notes after them.", "structure": {"cell": {"a": 8.342, "b": 5.018, "c": 8.912, "beta": 114.9}, "sites": [["Cs", "4i", 0.2217, 0, 0.7314], ["N", "4i", 0.4553, 0, 0.5355], ["Br", "2a", 0, 0, 0]], "relaxed_in": "r²SCAN+rVV10", "before_relaxation": {"source": "a calculated one from the Alexandria database", "space_group": "C2/m", "cell": {"a": 8.645, "b": 5.014, "c": 9.156, "beta": 112.38}, "sites": [["Cs", "4i", 0.2318, 0, 0.7388], ["N", "4i", 0.4574, 0, 0.5372], ["Br", "2a", 0, 0, 0]]}}, "values": {"formation_energy_eV_per_atom": -0.966, "energy_above_hull_meV_per_atom": 35, "cohesive_energy_eV_per_atom": 3.49, "band_gap_eV": 0.3, "gap_is_direct": false, "least_direct_gap_eV": 0.53, "density_g_per_cm3": 3.67, "volume_Å3_per_atom": 33.84, "magnetic_order": "antiferromagnetic", "kind_of_order_is_decided_in_this_method": true, "net_moment_μB_per_formula_unit": 0.0, "dimensions_of_bonding": 3, "is_polar": false, "nearest_neighbours_Å": {"N–N": 1.16, "Cs–N": 3.12, "Cs–Br": 3.57}, "neighbours": {"Cs": "5 N (1 at 3.12, 2 at 3.32 and 2 at 3.34 Å) and 3 Br (2 at 3.57 and 1 at 3.59 Å)", "N": "1 N at 1.16 Å and 5 Cs (1 at 3.12, 2 at 3.32 and 2 at 3.34 Å)", "Br": "6 Cs (4 at 3.57 and 2 at 3.59 Å)"}, "lowest_mixture_of_other_formulas": [{"formula": "CsN2", "space_group": "Immm", "share_of_atoms": 0.6, "formation_energy_eV_per_atom": -0.296, "structure_is_from": "our own calculations"}, {"formula": "CsBr", "space_group": "Pm-3m", "share_of_atoms": 0.4, "formation_energy_eV_per_atom": -2.06, "structure_is_from": "the Materials Project"}], "energy_above_that_mixture_meV_per_atom": 35}, "notes_on_the_results": {"notes": ["In its magnetic order, a distortion strains the crystal by up to 0.4%, which is averaged out in the structure that is given.", "In r²SCAN+rVV10, a gap as narrow as this crystal's is often half the real one, or less."], "on_the_method": {"known_error": "On compounds with a large volume per atom in our tests, it missed measured formation enthalpies by 0.06 eV per atom and volumes by 1.7% on average. Its competing phases and elements may have used any of our builds. Put on one zero, their energies agreed within 0.13 meV per atom in nine of ten, but about one magnetic run in fifty ended in another state."}}, "run_times": {"relaxation_and_ground_state": ["The learned potential PET-MAD, first guess at the structure, which DFT may not use (5 atoms): 15 s on 4 vCPUs (AMD EPYC).", "r²SCAN+rVV10 single point, 4 runs (5 atoms): from 9 s (192 k-points, light settings) to 16 s (192 k-points, spin-polarised, light settings) on 4 vCPUs (Intel Xeon), summing to 51 s.", "r²SCAN+rVV10 single point, 11 runs: from 6 s (5 atoms, 540 k-points) to 35 s (5 atoms, 600 k-points, spin-polarised) on 16 vCPUs (Intel Xeon), summing to 2.7 min.", "r²SCAN+rVV10 relaxation, 4 runs: from 12 s (5 atoms, 256 k-points, spin-polarised, 5 steps) to 27 s (5 atoms, 240 k-points, spin-polarised, 8 steps) on 16 vCPUs (Intel Xeon), summing to 72 s.", "r²SCAN+rVV10 single point with band energies, 2 runs (10 atoms, 300 k-points, spin-polarised): 43 s (bands at 52 k-points) and 52 s (bands at 233 k-points) on 16 vCPUs (Intel Xeon).", "Together these used 92 vCPU-minutes."]}}